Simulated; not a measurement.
{"property": "core-level binding energies and their shifts (XPS)", "surface": "TiN(111), with a full layer of O in the places of the next N, and H on one O in three", "species": "F2 (fluorine), after a reaction on the surface. It is split into 2 × F (bonded to the surface's Ti). Within the adsorbate 1 F–F bond opened. Within the slab 3 Ti–N bonds opened.", "structure_from": "r²SCAN+rVV10 in our DFT code relaxed it, after a search with a learned potential. That search was for the whole adsorbate and met this product on the way, so other products may lie lower, and the barrier to it wasn't calculated. In that functional it lies at -8.12 eV from the clean slab and the free adsorbate.", "series": ["Core levels of the products of the adsorption of fluorinating gases on TiN(111), with a full layer of O in the places of the next N, and H on one O in three, changing the gas", "Core levels of the products of the adsorption of F2 on the metals, nitrides and oxides that meet in selective deposition, changing the surface", "Core levels of the products of the adsorption of F2 on TiN(111), changing how the surface is ended"], "slab": "The slab was cut from the bulk crystal, with 7 atomic layers, of which 4 are Ti. The lowest 3 are held at the bulk's places. A held layer of O covers its back. Here its cell has 48 Ti, 36 N, 24 O, 4 H and 2 F in all, on 0.93 nm², which makes 1.08 of the added species per nm². The full, ordered layer is an idealised ending.", "definition": "A binding energy is the energy that takes one electron out of that atom's core shell, with the other electrons relaxed and the nuclei held, as in the main line of an X-ray photoelectron spectrum (XPS). It counts from the Fermi level. For a shift from a gas, the clean face's work function is added. A shift is this line less the other, so that a positive one is a higher binding energy. Its initial-state part is the change in the depth of the shell's Kohn–Sham level without a hole, and its final-state part is the rest, which is negative where the hole is better screened. Satellites, multiplets and vibrations are left out.", "method": "Plane-wave PAW DFT in VASP 6.6.1, in r²SCAN, RPBE and PBEsol, all on that one structure, with a cutoff of 450 eV, real-space projectors, Gaussian smearing of 0.15 eV, a shifted 3×3 mesh, and the Coulomb kernel cut off across the vacuum. The PAW files are Ti_sv, N_GW, O, H and F. Each energy is the difference of two self-consistent total energies, with and without the hole (ΔSCF). The hole is spherical and has no spin, and the rest of the core is frozen. The runs have no spin. The electron goes to the Fermi level. Our own classical correction, for a charge and its mirror image with the calculated dipole, takes out the repulsion of the hole's periodic images. Charges are Bader's, from critic2, and count the hole's own. They're only a rough guide to a shift, since a hole makes its atom's basin swell, and the border between two atoms of one element moves easily. So a species' gain of Bader electrons overstates what the hole draws from the slab, most of all where its atom is bonded to the surface. A bond here is a distance within about 0.4 Å of the sum of two covalent radii.", "scale": "The calculation gives only differences, so each functional is made to match one measured line of each element, which no shift depends on: F 1s at 694.31 eV in HF gas (as given by Beach, 1985); Ti 2p3/2 at 453.8 eV from the Fermi level in titanium (as given by the X-Ray Data Booklet); N 1s at 405.52 eV in NH3 gas (as given by Jana and Herbert, 2023).", "known_errors": "Our lab check was on faces of metals, clean and with atoms or small molecules. r²SCAN missed 19 measured shifts of the substrate's own top atoms by 0.07 eV on average, or 20% of their mean size (RPBE by 0.06 eV and PBEsol by 0.06 eV), and by 0.1 at most, and had the right sign in 15 of the 15 of 0.2 eV or more. It missed 34 binding energies by 0.20 eV on average, or 0.05% (RPBE by 0.26 eV and PBEsol by 0.27 eV), and by 0.7 at most. In a change of those from one species or surface to another it missed by 0.29 eV, or 23% of the changes' mean size. That met our own marks. It had no case like this one, with such a species on this sort of substrate, so these values' errors may be larger. The scale of Ti is set in a metallic crystal, and carries over to other materials less well. On such scales r²SCAN's binding energies of gases were off from measurements by -0.1 to +0.1 eV for Sn, -1.2 to -0.3 eV for Ti, -1.1 to -0.3 eV for Cr, +0.3 to +0.4 eV for Fe and +0.2 to +0.9 eV for Co (at most 0.3%), and no other element was tested. A distance between such a line and another element's has that error too, and shifts between like compounds should be surer. On the molecules by which we chose the PAW files, r²SCAN's shifts differed on average from those of all-electron PySCF, whose whole core relaxes, by 0.03 eV for F (3%; 8 molecules; 0.01 eV in the final-state part alone), 0.09 eV for Ti (3%; 3 molecules; 0.10 eV in the final-state part alone) and 0.04 eV for N (1%; 8 molecules; 0.02 eV in the final-state part alone). In tests on Al, Cu or Ru, a line moved by 0.02 eV on average and 0.07 at most with the holes twice as far apart, at the same coverage (6 holes, in PBEsol); by 0.01 eV on average and 0.02 at most with a finer k-mesh (6 holes, in PBEsol); by 0.04 eV on average and 0.14 at most with a cutoff of 600 eV and exact projectors (6 holes, in r²SCAN). At the top of a tall species the holes' distance moved one by 0.11 eV. No thicker slab of a metal was tested. No shift of a surface species from a free molecule was checked against measurements, and such a one also has the error of the face's vacuum level. The lines are for this coverage, and include the field of the species in the other cells. In three PBEsol tests outside metals, a quarter of the coverage moved a line by 0.14 to 0.37 eV, or 14 to 27% of the species' change to the vacuum level. A line also depends on its structure: bonds 0.02 Å shorter moved one molecule's Hf 4f by 0.22 eV.", "substrate": {"about": "Its own lines are of a hole in a supercell of 128 atoms of the bulk crystal, at the slab's calculated lattice. The scales' crystals have lattices of their own, so even a pure metal's line can differ a little from the one that sets its scale.", "binding_energy_eV": {"Ti 2p3/2": {"r²SCAN": 454.73, "RPBE": 454.75, "PBEsol": 454.76}, "N 1s": {"r²SCAN": 397.22, "RPBE": 397.22, "PBEsol": 397.43}}, "clean_face's_work_function_eV": {"r²SCAN": 3.48, "RPBE": 3.35, "PBEsol": 3.56}, "work_function_with_the_species_in_r²SCAN_eV": 4.54}, "lines": [{"line": "F 1s", "atom": "F1", "which_is": "F, bonded to Ti of the surface", "atoms_like_it_with_itself": 2, "bond_lengths_ang": {"surface Ti": [1.8]}, "height_over_the_clean_face's_outermost_heavy_atom_ang": 2.4, "binding_energy_eV": {"r²SCAN": 684.76, "RPBE": 684.66, "PBEsol": 684.71}, "shifts": [{"from": "free F2's F bonded to F", "eV": {"r²SCAN": -8.5, "RPBE": -8.66, "PBEsol": -8.57}, "initial-state_part_in_r²SCAN_eV": -4.55, "final-state_part_in_r²SCAN_eV": -3.95}], "in_r²SCAN": {"bader_charge_without_and_with_the_hole_e": [-0.66, 0.02], "species'_gain_of_bader_electrons_with_the_hole": 0.36, "range_of_the_like_atoms'_initial-state_shifts_from_this_one_eV": [0.0, 0.1], "correction_for_the_hole's_images_already_included_eV": -0.14}}, {"line": "Ti 2p3/2", "atom": "Ti2", "which_is": "surface Ti bonded to 3 O, and to 2 F of the species", "atoms_like_it_with_itself": 1, "bond_lengths_ang": {"O": [1.84, 1.84, 2.28], "species F": [1.8, 1.81]}, "height_over_the_clean_face's_outermost_heavy_atom_ang": 1.0, "binding_energy_eV": {"r²SCAN": 456.49, "RPBE": 456.36, "PBEsol": 456.32}, "shifts": [{"from": "the substrate's own line", "eV": {"r²SCAN": 1.76, "RPBE": 1.6, "PBEsol": 1.56}, "initial-state_part_in_r²SCAN_eV": 1.75, "final-state_part_in_r²SCAN_eV": 0.01}], "in_r²SCAN": {"bader_charge_without_and_with_the_hole_e": [2.32, 1.97], "correction_for_the_hole's_images_already_included_eV": 0.0}}], "agreement_of_the_functionals": {"shifts_whose_sign_they_agree_on": 2, "shifts_whose_sign_they_disagree_on": 0, "their_mean_span": "0.18 eV, or 3% of the shifts' mean size"}, "clean_face's_top_atoms'_binding_energies_in_r²SCAN_eV": ["Ti bonded to 3 O and 3 N, 1.1 Å deep: 455.04", "Ti bonded to 6 N, 3.6 Å deep: 454.60"], "structure": {"about": "In Å, with z along the outward normal. The atoms with lines are numbered, and the rest of the species and the slab's nearest atoms follow.", "cell_ang": [[10.347, 0.0, 0.0], [-5.174, 8.961, 0.0], [0.0, 0.0, 22.0]], "atoms": ["F1 0.00 0.00 0.00", "Ti2 0.56 -0.97 -1.41", "F 1.29 -2.24 -0.35", "H 2.02 -3.51 -1.44", "O 2.08 -0.63 -2.37", "O -0.50 -2.12 -2.37", "H -0.72 1.24 -1.46", "O -0.49 0.84 -2.31", "O 2.10 -3.65 -2.40", "Ti 2.94 -2.08 -3.54", "Ti 0.33 -3.59 -3.55"]}, "run_times": ["the ground state of a slab in VASP, in PBEsol and then RPBE and then r²SCAN (114 atoms): 3,082 s on 16 vCPUs (AMD EPYC).", "a core hole of a slab in VASP, in PBEsol and then RPBE and then r²SCAN, 2 runs (114 atoms): 2,830 to 3,986 s each on 16 vCPUs (Intel Xeon)."]}